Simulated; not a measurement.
{"formula": "Mg2InCr3S8", "space_group": "R-3m", "property": "electric field gradients and quadrupole couplings", "method": {"name": "r²SCAN", "program": "dft", "known_error": "In our tests on 74 crystals, none a known magnet or with a U, 83 quadrupole couplings lay typically 10% from the measured ones, but small ones can be far off, and in four salts with nearly degenerate d orbitals Fe's Mössbauer splittings were mostly 1.6 to 3 times too large."}, "notes": ["The gradients are for atoms at rest. Vzz is the tensor's principal value of largest size. A coupling is the size of eQVzz/h, for the isotope's tabulated quadrupole moment Q (Stone, IAEA, INDC(NDS)-0833, 2021). A site's number counts its element's sites in the structure's order.", "Spin–orbit coupling is left out, which can move the gradients at and beside In. In our tests it moved some heavy elements' by next to nothing, and Bi's in Bi₂Se₃ by over half.", "The gradients are those of the magnetic state, whose order, uneven filling of the orbitals or slight distortion can give a site a gradient or an asymmetry that the structure's symmetry forbids. Where it makes a site's atoms differ, the largest is given. An NQR line leaves out the hyperfine field of that order, which would split it.", "The remaining notes are on the crystal's structure and ground state.", "r²SCAN can choose the wrong magnetic order, or give one to a crystal that really has none."], "caution": "The crystal's structure or ground state is in some doubt; see the notes after the results.", "values": {"sites": {"Mg": {"Vzz_1e21_V_per_m2": -0.144, "asymmetry": 0.0, "isotope": "25Mg", "quadrupole_coupling_size_MHz": 0.695, "highest_NQR_line_MHz": 0.208}, "In": {"Vzz_1e21_V_per_m2": -2.92, "asymmetry": 0.0, "Vzz_axis": "along c", "isotope": "115In", "quadrupole_coupling_size_MHz": 54.5, "highest_NQR_line_MHz": 9.08}, "Cr": {"Vzz_1e21_V_per_m2": 1.39, "asymmetry": 0.45, "isotope": "53Cr", "quadrupole_coupling_size_MHz": 5.05, "highest_NQR_line_MHz": 2.61}, "S1": {"Vzz_1e21_V_per_m2": -0.22, "asymmetry": 0.0, "isotope": "33S", "quadrupole_coupling_size_MHz": 0.374, "highest_NQR_line_MHz": 0.187}, "S2": {"Vzz_1e21_V_per_m2": -1.95, "asymmetry": 0.2, "isotope": "33S", "quadrupole_coupling_size_MHz": 3.27, "highest_NQR_line_MHz": 1.64}}}, "structure": {"cell": {"a": 7.269, "c": 18.119}, "sites": [["Mg", "6c", 0, 0, 0.3748], ["In", "3a", 0, 0, 0], ["Cr", "9d", 0.5, 0, 0.5], ["S", "6c", 0, 0, 0.2376], ["S", "18h", 0.1556, 0.8444, 0.0933]], "relaxed_in": "r²SCAN", "starting_structure": "a calculated one from the Materials Project"}, "ground_state": {"method": "r²SCAN", "program": "dft", "energy_above_hull_meV_per_atom": 18, "magnetic_order": "antiferromagnetic"}, "notes_on_the_results": {"notes": ["By Löwdin's projections, In's p orbital along the axis of Vzz holds 0.55 electrons, and the two across it 0.53 each on average. These counts move charge from anions to cations, so they compare only between sites with like neighbours, and to about 0.03 electron. In our tests an imbalance of under 0.2 electron followed the gradient poorly.", "The remaining notes are on the crystal's structure and ground state.", "Without a U, the gap in r²SCAN of a compound with moments on an open d shell can be several times too narrow."]}, "run_times": {"this_property": ["r²SCAN single point with electric field gradients (28 atoms, 75 k-points, spin-polarised): 24 s on 16 vCPUs (AMD EPYC).", "r²SCAN single point (28 atoms, 75 k-points, spin-polarised): 29 s on 16 vCPUs (AMD EPYC).", "Together these used 14 vCPU-minutes."]}}